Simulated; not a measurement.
{"material": "amorphous SiO₂/largely crystalline HfO₂ with an oxide layer of 75% Ta and 25% Mg", "family": "dipole layers between amorphous silica and largely crystalline hafnia", "design": {"dopant": "Mg", "codopant": "Ta", "share": 75}, "added_cations_1e14_per_cm2": {"Mg": 1.81, "Ta": 5.44}, "method": "Learned potentials made this structure. NEP89 quenched the two films, and PET-MAD relaxed them, and then, with every mass set to 25 u, melted the middle of the stack at 5000 K, held it at 3200 K for 4.5 ps, cooled it to 1400 K in 9 ps and then to 100 K, and relaxed it. r²SCAN at 500 eV (PAW, Γ point, dipole correction) then relaxed it for up to 12 steps, towards 0.12 eV/Å. Atoms tagged 0 stayed where the potentials put them, and those tagged 2 moved as one body. The undoped stacks' and crystalline oxides' values were calculated beforehand in the DFT code, with the same PAW files. A threshold shift is the vacuum step of a blank, which is the same stack with a layer of HfO₂, less this stack's.", "check_against_measurements": "This method missed its check: for six elements, differences between mean shifts were 0.32 V off, where 0.25 was allowed and predicting no change gives 0.44. That supports a large change's direction, and not its size. The other quantities are unchecked.", "limits": "There is no silicon channel, gate metal or fixed charge, and the layer was put at the interface by hand. The potentials have no explicit long-range electrostatics. PET-MAD's energies favour large dipoles more than r²SCAN's do, so it probably exaggerates differences between layers. The slab's free faces can set its gap. The melt's height is fixed by an assumed volume for each oxide, which the added thickness mostly repeats.", "note": "This is one small glass. Its step scatters from glass to glass by 0.6 to 1.2 V, depending on the layer, so only the mean of many is a prediction. A state's shares are as the DFT code divides it among the atoms, and another division would give other shares.", "zero_of_the_shifts": "The blank only adds HfO₂ to HfO₂, which should shift nothing, yet its vacuum step lies 0.26 ± 0.05 V from that of the stack with no layer, for an unknown cause. So the zero of these shifts is unsure by about that much, and those from the blank were mostly more negative than the measured ones. This layer's mean shift is negative from the blank and positive from the stack with no layer, so the calculation doesn't show which way it moves a threshold.", "threshold_shift_of_all_cells_V": {"mean": -0.148, "standard_error": 0.067, "cells": 127, "mean_from_the_stack_with_no_layer": 0.116}, "r2SCAN": {"vacuum_step_hafnia_less_silica_eV": -0.833, "slab_gap_eV": 3.922, "highest_filled_state_shares": {"Si": 0.0, "O": 0.95, "Hf": 0.04, "Ta": 0.0, "Mg": 0.0}, "lowest_empty_state_shares": {"Si": 0.01, "O": 0.36, "Hf": 0.08, "Ta": 0.56, "Mg": 0.0}, "threshold_shift_V": -1.08, "largest_force_left_eV_per_angstrom": 0.081, "dopants": {"Mg": {"effective_coordination_number": 4.35, "oxygen_bond_angstrom": 1.993, "share_of_its_oxygens_on_Si": 0.62, "share_of_its_oxygens_on_Hf": 0.25}, "Ta": {"effective_coordination_number": 4.81, "oxygen_bond_angstrom": 1.925, "share_of_its_oxygens_on_Si": 0.19, "share_of_its_oxygens_on_Hf": 0.69}}, "Si_O_Si_bridges": 43, "oxygens_on_one_Si": 10, "O_O_bonds": 0}, "structure_from_the_learned_potentials": {"cell_angstrom": [10.5, 10.5, 29.0], "elements": "Si Si O O O O Si Si O Si Si Si O O Si O O O O O Si Si Si O Si Si O O Si Si O Si O O O O O Si Si O O O O O O O O O O O Si O Si O O O Si O O O Si O O O O O O O O Si Si O O O O O O O O Hf Hf O Hf Hf O O Hf O O Hf Hf O O O Hf O O O O O O O Hf O O Hf Hf Hf Hf O O Hf Hf O O O Hf Hf O O O O O O Hf O O Hf Hf O O O O Hf O O Hf O O O Hf O Hf O O O Ta O O O O O O O O O Mg O Ta O Ta Ta Ta O Mg O O Ta O", "tags": "0101000101110111110101010110000011101111000110111011010110100001100110101222221122222221122112121212111111122221122122211121221212122111112211111111111111111111111111111", "positions_angstrom": [[0.085, 1.847, 6.127], [1.045, 8.169, 9.17], [5.733, 1.923, 8.79], [1.796, 3.116, 11.49], [9.48, 2.924, 5.496], [9.494, 8.159, 6.067], [8.336, 3.964, 6.123], [1.375, 0.059, 11.233], [6.788, 7.422, 5.837], [3.122, 2.332, 10.995], [6.867, 1.879, 9.928], [7.458, 1.368, 14.636], [6.843, 3.628, 5.548], [3.203, 6.645, 11.498], [4.73, 6.858, 10.909], [4.289, 2.159, 12.1], [5.709, 5.592, 10.687], [8.409, 7.882, 10.902], [8.656, 5.58, 6.019], [9.918, 6.297, 12.434], [0.212, 9.227, 6.418], [0.243, 2.768, 11.147], [4.4, 2.756, 8.395], [9.782, 4.723, 14.467], [8.275, 7.118, 6.499], [8.781, 6.962, 9.574], [1.257, 9.126, 10.468], [4.267, 8.167, 5.056], [3.259, 9.254, 5.806], [3.869, 7.798, 8.174], [1.657, 8.867, 5.695], [5.261, 3.991, 5.809], [5.109, 3.305, 16.858], [8.234, 5.495, 9.973], [3.327, 8.016, 14.134], [4.216, 2.88, 5.184], [5.2, 7.358, 12.438], [5.515, 1.118, 12.416], [7.129, 4.861, 10.983], [3.65, 3.205, 9.732], [1.594, 2.156, 5.578], [10.28, 0.24, 5.931], [2.362, 7.375, 8.602], [4.731, 7.797, 9.584], [1.584, 10.415, 12.833], [8.092, 7.309, 8.119], [8.317, 1.608, 9.258], [2.674, 0.819, 10.572], [6.936, 3.319, 10.648], [3.715, 9.208, 7.377], [9.319, 4.849, 12.906], [10.04, 8.933, 12.788], [5.203, 6.975, 5.735], [2.016, 6.191, 15.901], [8.313, 3.641, 7.704], [8.671, 0.532, 13.974], [9.078, 7.709, 12.406], [0.012, 2.103, 7.729], [10.395, 7.045, 9.422], [4.516, 6.73, 7.175], [3.172, 1.799, 5.855], [5.078, 5.465, 5.109], [3.427, 1.845, 7.466], [9.878, 3.469, 12.306], [10.157, 3.44, 9.79], [3.462, 0.288, 5.299], [4.916, 3.97, 7.422], [5.007, 10.224, 13.053], [6.393, 0.816, 11.058], [9.313, 2.744, 8.597], [3.662, 6.844, 13.1], [0.502, 9.185, 8.037], [3.009, 4.385, 18.283], [4.339, 4.301, 22.131], [1.863, 2.545, 23.889], [4.672, 6.05, 23.943], [9.922, 2.543, 23.944], [1.863, 6.048, 23.89], [8.401, 0.821, 18.26], [9.676, 9.72, 17.888], [3.229, 9.547, 22.416], [7.112, 9.549, 23.888], [5.817, 7.796, 23.518], [0.565, 4.292, 23.519], [4.339, 0.798, 22.132], [1.811, 7.798, 21.93], [0.564, 7.794, 23.517], [3.188, 0.996, 15.259], [9.43, 9.33, 15.785], [0.568, 0.793, 23.519], [8.48, 9.546, 22.416], [0.544, 2.716, 19.721], [5.644, 7.563, 19.064], [9.592, 0.795, 22.131], [4.305, 2.792, 18.683], [7.062, 7.794, 21.931], [7.97, 7.728, 13.619], [1.863, 9.546, 23.889], [9.595, 7.996, 19.002], [7.113, 6.049, 23.89], [7.624, 8.69, 17.602], [2.71, 9.587, 20.219], [7.099, 4.175, 19.855], [3.9, 9.147, 16.619], [0.506, 1.332, 14.902], [1.173, 8.064, 19.665], [1.686, 4.46, 19.844], [3.228, 6.05, 22.416], [5.814, 0.796, 23.518], [4.671, 9.546, 23.943], [7.109, 2.546, 23.888], [3.82, 4.754, 15.636], [1.791, 0.825, 19.745], [9.922, 6.044, 23.941], [1.812, 4.297, 21.933], [2.661, 7.365, 18.314], [8.478, 2.544, 22.417], [8.479, 6.044, 22.416], [4.669, 2.55, 23.944], [7.906, 9.605, 20.333], [5.682, 4.526, 14.817], [6.254, 8.312, 15.436], [9.589, 4.292, 22.132], [8.386, 2.534, 20.249], [3.229, 2.549, 22.416], [7.061, 0.796, 21.932], [3.053, 2.554, 20.32], [5.814, 4.298, 23.52], [9.559, 2.523, 18.398], [7.059, 4.298, 21.933], [8.07, 5.936, 20.233], [1.812, 0.799, 21.931], [9.59, 7.795, 22.129], [7.635, 7.791, 19.598], [0.684, 6.096, 19.825], [3.282, 5.911, 20.345], [7.033, 0.874, 19.792], [2.828, 1.493, 17.975], [4.34, 7.798, 22.13], [9.922, 9.544, 23.943], [5.831, 9.682, 16.912], [10.45, 4.087, 17.392], [8.085, 7.613, 15.755], [5.583, 0.358, 18.545], [9.962, 6.73, 16.28], [0.22, 10.086, 19.701], [0.349, 5.188, 15.956], [4.465, 6.216, 16.804], [0.13, 1.135, 11.059], [5.412, 4.777, 19.047], [7.944, 2.743, 15.397], [7.516, 5.782, 16.346], [5.817, 2.515, 20.011], [6.596, 0.512, 15.708], [7.781, 3.637, 18.007], [0.326, 1.134, 17.493], [6.117, 8.649, 13.543], [6.486, 1.881, 13.453], [10.401, 10.144, 14.261], [1.09, 8.906, 17.603], [1.862, 1.753, 16.189], [6.82, 4.052, 16.186], [2.381, 8.127, 16.387], [3.497, 5.429, 13.799], [3.181, 10.01, 13.937], [2.05, 3.596, 15.735], [1.428, 9.259, 15.16], [4.277, 6.325, 18.715], [7.731, 4.958, 12.505]]}, "structure_after_r2SCAN": {"cell_angstrom": [10.5, 10.5, 29.0], "elements": "Si Si O O O O Si Si O Si Si Si O O Si O O O O O Si Si Si O Si Si O O Si Si O Si O O O O O Si Si O O O O O O O O O O O Si O Si O O O Si O O O Si O O O O O O O O Si Si O O O O O O O O Hf Hf O Hf Hf O O Hf O O Hf Hf O O O Hf O O O O O O O Hf O O Hf Hf Hf Hf O O Hf Hf O O O Hf Hf O O O O O O Hf O O Hf Hf O O O O Hf O O Hf O O O Hf O Hf O O O Ta O O O O O O O O O Mg O Ta O Ta Ta Ta O Mg O O Ta O", "tags": "0101000101110111110101010110000011101111000110111011010110100001100110101222221122222221122112121212111111122221122122211121221212122111112211111111111111111111111111111", "positions_angstrom": [[0.085, 1.847, 6.127], [1.046, 8.174, 9.171], [5.733, 1.923, 8.79], [1.765, 3.171, 11.46], [9.48, 2.924, 5.496], [9.494, 8.159, 6.067], [8.336, 3.964, 6.123], [1.333, 0.128, 11.161], [6.788, 7.422, 5.837], [3.071, 2.381, 10.934], [6.874, 1.903, 9.924], [7.423, 1.569, 14.544], [6.843, 3.628, 5.548], [3.159, 6.703, 11.422], [4.705, 6.881, 10.884], [4.236, 2.181, 12.022], [5.677, 5.608, 10.69], [8.391, 7.969, 10.85], [8.656, 5.58, 6.019], [9.867, 6.407, 12.401], [0.212, 9.227, 6.418], [0.209, 2.837, 11.139], [4.4, 2.756, 8.395], [9.751, 4.867, 14.448], [8.275, 7.118, 6.499], [8.778, 6.994, 9.573], [1.245, 9.164, 10.45], [4.267, 8.167, 5.056], [3.259, 9.254, 5.806], [3.869, 7.798, 8.174], [1.657, 8.867, 5.695], [5.261, 3.991, 5.809], [5.1, 3.588, 16.727], [8.222, 5.54, 9.997], [3.241, 8.148, 14.028], [4.216, 2.88, 5.184], [5.14, 7.408, 12.406], [5.477, 1.187, 12.376], [7.106, 4.892, 10.982], [3.63, 3.263, 9.696], [1.594, 2.156, 5.578], [10.28, 0.24, 5.931], [2.362, 7.375, 8.602], [4.745, 7.824, 9.565], [1.572, 10.547, 12.757], [8.092, 7.309, 8.119], [8.32, 1.61, 9.255], [2.604, 0.891, 10.459], [6.938, 3.352, 10.626], [3.715, 9.208, 7.377], [9.29, 4.953, 12.885], [10.007, 9.065, 12.726], [5.203, 6.975, 5.735], [2.006, 6.42, 15.847], [8.313, 3.641, 7.704], [8.64, 0.759, 13.851], [9.049, 7.834, 12.359], [0.012, 2.103, 7.729], [10.396, 7.054, 9.432], [4.516, 6.73, 7.175], [3.172, 1.799, 5.855], [5.078, 5.465, 5.109], [3.427, 1.845, 7.466], [9.867, 3.578, 12.289], [10.133, 3.486, 9.771], [3.462, 0.288, 5.299], [4.916, 3.97, 7.422], [4.976, 10.302, 13.023], [6.401, 0.851, 11.061], [9.313, 2.744, 8.597], [3.571, 6.942, 13.03], [0.502, 9.185, 8.037], [3.003, 4.72, 18.11], [4.317, 4.65, 21.986], [1.841, 2.894, 23.744], [4.65, 6.399, 23.798], [9.9, 2.892, 23.799], [1.841, 6.397, 23.745], [8.401, 1.142, 18.143], [9.666, 10.032, 17.771], [3.207, 9.896, 22.271], [7.09, 9.898, 23.743], [5.795, 8.145, 23.373], [0.543, 4.642, 23.374], [4.317, 1.147, 21.987], [1.79, 8.147, 21.786], [0.542, 8.143, 23.372], [3.172, 1.256, 15.095], [9.416, 9.594, 15.678], [0.546, 1.142, 23.374], [8.458, 9.895, 22.271], [0.533, 3.024, 19.623], [5.624, 7.952, 18.87], [9.57, 1.144, 21.986], [4.282, 3.122, 18.562], [7.04, 8.143, 21.786], [7.924, 7.871, 13.549], [1.841, 9.894, 23.744], [9.587, 8.317, 18.891], [7.091, 6.398, 23.746], [7.638, 8.977, 17.484], [2.705, 9.929, 20.08], [7.09, 4.515, 19.705], [3.854, 9.432, 16.437], [0.48, 1.553, 14.779], [1.154, 8.405, 19.563], [1.656, 4.79, 19.684], [3.206, 6.399, 22.271], [5.792, 1.145, 23.374], [4.649, 9.895, 23.798], [7.088, 2.894, 23.743], [3.778, 5.017, 15.613], [1.768, 1.152, 19.607], [9.9, 6.393, 23.796], [1.79, 4.646, 21.788], [2.642, 7.684, 18.21], [8.456, 2.892, 22.272], [8.457, 6.394, 22.271], [4.647, 2.899, 23.799], [7.9, 9.942, 20.192], [5.647, 4.903, 14.743], [6.226, 8.522, 15.374], [9.567, 4.641, 21.987], [8.376, 2.88, 20.114], [3.207, 2.898, 22.271], [7.04, 1.145, 21.787], [3.037, 2.91, 20.173], [5.792, 4.647, 23.375], [9.548, 2.837, 18.302], [7.037, 4.647, 21.788], [8.038, 6.274, 20.09], [1.79, 1.148, 21.786], [9.568, 8.144, 21.984], [7.628, 8.127, 19.471], [0.682, 6.435, 19.733], [3.283, 6.223, 20.199], [7.017, 1.198, 19.65], [2.836, 1.799, 17.838], [4.318, 8.147, 21.984], [9.9, 9.893, 23.798], [5.794, 9.896, 16.832], [10.461, 4.468, 17.408], [8.077, 7.873, 15.678], [5.586, 0.622, 18.431], [9.981, 7.02, 16.108], [0.204, 10.411, 19.59], [0.34, 5.442, 15.885], [4.421, 6.563, 16.679], [0.075, 1.202, 11.039], [5.414, 5.122, 18.882], [7.891, 2.98, 15.246], [7.542, 6.039, 16.265], [5.81, 2.852, 19.85], [6.617, 0.722, 15.661], [7.767, 3.922, 17.868], [0.324, 1.446, 17.389], [6.055, 8.723, 13.475], [6.386, 2.032, 13.4], [10.374, 10.368, 14.142], [1.08, 9.222, 17.502], [1.855, 1.988, 16.052], [6.812, 4.325, 16.041], [2.349, 8.368, 16.293], [3.37, 5.54, 13.74], [3.152, 10.158, 13.897], [1.994, 3.832, 15.647], [1.404, 9.503, 15.071], [4.273, 6.668, 18.589], [7.696, 5.011, 12.506]]}, "run_times": ["melt and quench of 2 cells with the learned potential PET-MAD, 64 runs (169 atoms): 2,224 to 4,476 s each on 4 vCPUs (AMD EPYC, Intel Xeon).", "r²SCAN relaxation, 128 runs (169 atoms): 119 to 1,225 s each on 16 vCPUs (AMD EPYC, Intel Xeon).", "HSE06 single point, 4 runs (169 atoms): 440 to 830 s each on 16 vCPUs (AMD EPYC, Intel Xeon)."]}